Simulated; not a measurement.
{"formula": "Ca3Ga8Al3", "space_group": "Immm", "property": "plasma frequency and Fermi velocity", "method": {"name": "r²SCAN", "program": "The DFT code and BoltzTraP2 26.3.1", "known_error": "In our tests on 28 metals, its plasma frequencies missed the measured ones by 13% in the median and were mostly too high, most of all in the magnets Fe and FeSn, at 1.7 and 2.6 times the measured."}, "notes": ["BoltzTraP2 interpolated the bands from 6538 irreducible k-points. The sums over the Fermi surface are at 300 K, without spin–orbit coupling. The plasma frequency is Drude's, unscreened. All electrons are taken to have one mean free path λ, which isn't calculated. Correlations that make electrons heavier are left out."], "values": {"plasma_frequency_eV": 4.68, "rms_fermi_velocity_1e5_m_per_s": 7.2, "resistivity_times_mean_free_path_1e-16_ohm_m2": 17.6, "lowest_plasma_frequency_eV": 3.84, "highest_plasma_frequency_eV": 5.33, "resistivity_times_mean_free_path_along_best_axis_1e-16_ohm_m2": 14.8, "resistivity_times_mean_free_path_along_worst_axis_1e-16_ohm_m2": 23.9}, "structure": {"cell": {"a": 4.253, "b": 9.823, "c": 12.948}, "sites": [["Ca", "2a", 0, 0, 0], ["Ca", "4i", 0, 0, 0.3072], ["Ga", "8l", 0, 0.2812, 0.143], ["Ga", "8l", 0, 0.3708, 0.3399], ["Al", "2d", 0.5, 0, 0.5], ["Al", "4h", 0, 0.206, 0.5]], "relaxed_in": "r²SCAN", "starting_structure": "a calculated one from the Alexandria database"}, "ground_state": {"method": "r²SCAN", "program": "dft", "energy_above_hull_meV_per_atom": 47, "magnetic_order": "none"}, "notes_on_the_results": {"notes": ["The plasma frequency is 5.33 eV along c, 4.76 along a and 3.84 along b, with a root mean square of 4.68. On their own k-mesh, these sums have 0.31 states per eV and atom at the Fermi level.", "The resistivity times λ is 14.8 × 10⁻¹⁶ Ω m² along c, 16.5 along a and 23.9 along b, with a harmonic mean of 17.6."]}, "run_times": {"this_property": ["r²SCAN single point with band energies, 14 runs (14 atoms, 160 k-points): from 14 s (bands at 54 k-points) to 2.4 min (bands at 2,180 k-points) on 16 vCPUs (AMD EPYC), summing to 9.3 min.", "BoltzTraP2, band interpolation and Boltzmann transport, 5 runs (14 atoms, 6 bands): from 5 s (54 irreducible k-points) to 37 s (2,392 irreducible k-points) on 4 vCPUs (AMD EPYC), summing to 65 s.", "BoltzTraP2, band interpolation and Boltzmann transport (14 atoms, 6 bands, 6,538 irreducible k-points): 2.3 min on 32 vCPUs (Intel Xeon).", "Together these used 3.8 vCPU-hours."]}}